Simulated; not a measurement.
{"formula": "Sr2FeRuO6", "space_group": "Fm-3m", "property": "band gap and magnetic moments under pressure", "method": {"name": "r²SCAN+U (U = 2.5 eV on Fe), from cells of slightly less and more volume with the shape and atoms relaxed, at 0 K", "program": "dft", "known_error": "In our tests of r²SCAN on nine mostly stiff crystals without moments, the gap's dE/d ln V was on average 1.0 eV from the measured one and its dE/dP 7 meV per GPa, though a soft crystal's error per GPa can be many times that, and those tests say nothing of a magnet's slopes."}, "notes": ["The remaining notes are on the crystal's structure and ground state.", "r²SCAN+U can choose the wrong magnetic order, or give one to a crystal that really has none."], "caution": "Some of these results are doubtful; see the notes after them.", "values": {"gap_slope_with_pressure_meV_per_GPa": -3.6, "gap_slope_with_log_volume_eV": 0.62, "least_direct_gap_slope_with_log_volume_eV": 0.7, "log_moment_slope_with_log_volume": 0.12, "hydrostatic_bulk_modulus_GPa": 174}, "structure": {"cell": {"a": 7.853}, "sites": [["Sr", "8c", 0.25, 0.25, 0.25], ["Fe", "4a", 0, 0, 0], ["Ru", "4b", 0.5, 0.5, 0.5], ["O", "24e", 0.253, 0, 0]], "relaxed_in": "r²SCAN+U (U = 2.5 eV on Fe)", "starting_structure": "a calculated one from the Materials Project"}, "ground_state": {"method": "r²SCAN+U", "program": "dft", "energy_above_hull_meV_per_atom": 0, "band_gap_eV": 1.09, "magnetic_order": "antiferromagnetic"}, "notes_on_the_results": {"notes": ["With 2% less and more volume (steps of 0.02 in ln V), and the shape and atoms relaxed, in the same magnetic order, the pressure changes by +3.64 and −3.32 GPa, which is a bulk modulus of 174 GPa.", "The r²SCAN+U gap changes by −13 meV when squeezed and by +12 meV when stretched, so dE/d ln V is 0.62 eV and dE/dP is −3.6 meV per GPa.", "The least direct gap changes by −14 meV when squeezed and by +13 meV when stretched, so its dE/d ln V is 0.70 eV and its dE/dP is −4.0 meV per GPa.", "The integral of the spin density's size, which is 0.72 μB per atom, changes by −0.26% when squeezed and by +0.23% when stretched, so d ln m/d ln V is 0.12.", "A small strain leads to a lower energy, so the structure may be unstable, and these results are for it with its symmetry kept.", "A slope of under 1 eV in the volume is within the method's error, so even its sign is unsure.", "The remaining notes are on the crystal's structure and ground state.", "In its magnetic order, a distortion shifts atoms by up to 0.03 Å, which is averaged out in the structure that is given.", "The crystal has moments on Ru, which has no U, and in our tests on such compounds the gap in r²SCAN+U was typically a third of HSE06's.", "The ground state leaves out spin–orbit coupling, which is strong on Ru, and can change or remove the moments, and with them the order and any gap."]}, "run_times": {"this_property": ["r²SCAN+U relaxation in a fixed cell, 5 runs (20 atoms, 196 k-points, spin-polarised): from 23 s (1 step) to 47 s (5 steps) on 16 vCPUs (AMD EPYC), summing to 3.0 min.", "r²SCAN+U single point with band energies, 3 runs (20 atoms, 196 k-points, bands at 27 k-points, spin-polarised): 16 to 22 s each on 16 vCPUs (AMD EPYC), summing to 59 s.", "Together these used 64 vCPU-minutes."]}}